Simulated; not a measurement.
{"formula": "La2PdZn4Ge3", "space_group": "P-4m2", "property": "electric field gradients and quadrupole couplings", "method": {"name": "r²SCAN", "program": "our DFT code", "known_error": "In our tests on 74 crystals, 83 quadrupole couplings of various elements lay typically 10% from the measured ones, and within 25% four times in five, though small ones can be far off."}, "notes": ["The gradients are for atoms at rest. Vzz is the tensor's principal value of largest size. A coupling is the size of eQVzz/h, for the isotope's tabulated quadrupole moment Q (Stone, IAEA, INDC(NDS)-0833, 2021). A site's number counts its element's sites in the structure's order.", "The gradient at Pd is what is left of large parts that cancel. In our repeats of gradients over 0.3 × 10²¹ V/m² that passed our other checks, our DFT code's and VASP's sizes differed by over a quarter at 3 of 36 sites of Pd and 12 of 55 of Pt."], "caution": "Some of these results are doubtful; see the notes after them.", "structure": {"cell": {"a": 4.291, "c": 10.534}, "sites": [["La", "2g", 0, 0.5, 0.2476], ["Pd", "1a", 0, 0, 0], ["Zn", "1c", 0.5, 0.5, 0.5], ["Zn", "1d", 0, 0, 0.5], ["Zn", "2g", 0, 0.5, 0.8728], ["Ge", "1b", 0.5, 0.5, 0], ["Ge", "2g", 0, 0.5, 0.6375]], "relaxed_in": "r²SCAN", "starting_structure": "a calculated one from the Alexandria database"}, "values": {"sites": {"La": {"Vzz_1e21_V_per_m2": -6.36, "asymmetry": 0.46, "Vzz_axis": "at right angles to c", "isotope": "139La", "quadrupole_coupling_size_MHz": 31.7, "highest_NQR_line_MHz": 6.64}, "Pd": {"Vzz_1e21_V_per_m2": -4.58, "asymmetry": 0.0, "isotope": "105Pd", "quadrupole_coupling_size_MHz": 73.2, "highest_NQR_line_MHz": 21.9}, "Zn1": {"Vzz_1e21_V_per_m2": -2.33, "asymmetry": 0.0, "isotope": "67Zn", "quadrupole_coupling_size_MHz": 6.86, "highest_NQR_line_MHz": 2.06}, "Zn2": {"Vzz_1e21_V_per_m2": -2.56, "asymmetry": 0.0, "isotope": "67Zn", "quadrupole_coupling_size_MHz": 7.54, "highest_NQR_line_MHz": 2.26}, "Zn3": {"Vzz_1e21_V_per_m2": -3.03, "asymmetry": 0.38, "isotope": "67Zn", "quadrupole_coupling_size_MHz": 8.93, "highest_NQR_line_MHz": 2.61}, "Ge1": {"Vzz_1e21_V_per_m2": -8.67, "asymmetry": 0.0, "isotope": "73Ge", "quadrupole_coupling_size_MHz": 41.1, "highest_NQR_line_MHz": 6.85}, "Ge2": {"Vzz_1e21_V_per_m2": 3.34, "asymmetry": 0.3, "isotope": "73Ge", "quadrupole_coupling_size_MHz": 15.8, "highest_NQR_line_MHz": 2.62}}}, "ground_state": {"method": "r²SCAN", "program": "our DFT code", "energy_above_hull_meV_per_atom": 51, "magnetic_order": "none"}, "notes_on_the_results": {"notes": ["At Pd, Zn1, Zn2, Zn3, Ge1 and Ge2, a coarser mesh of k-points may change the gradient by up to a quarter, or by 0.04 × 10²¹ V/m² where it is small."]}, "run_times": {"this_property": ["Our DFT code, r²SCAN single point with electric field gradients (10 atoms, 2,000 k-points): 30 s on 16 vCPUs (AMD EPYC).", "Our DFT code, r²SCAN single point with electric field gradients (10 atoms, 968 k-points): 59 s on 4 vCPUs (AMD EPYC).", "Together these used 12 vCPU-minutes."]}}